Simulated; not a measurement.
{"formula": "HgGaSeCl", "space_group": "P3m1", "property": "electric field gradients and quadrupole couplings", "method": {"name": "r²SCAN+rVV10", "program": "dft", "known_error": "These runs use's own PAW data, which differ from the ground state's."}, "notes": ["The gradients are for atoms at rest. Vzz is the tensor's principal value of largest size. A coupling is the size of eQVzz/h, for the isotope's tabulated quadrupole moment Q (Stone, IAEA, INDC(NDS)-0833, 2021).", "Spin–orbit coupling is left out, which can move the gradients at and beside Hg. In our tests it moved some heavy elements' by next to nothing, and Bi's in Bi₂Se₃ by over half.", "We haven't compared a gradient at Hg with measurement, so the known error doesn't cover it.", "The remaining notes are on the crystal's structure and ground state.", "The gap in r²SCAN+rVV10 is typically 20 to 30% too narrow, by our tests."], "caution": "The crystal's structure or ground state is in some doubt; see the notes after the results.", "values": {"sites": {"Hg": {"Vzz_1e21_V_per_m2": 1.91, "asymmetry": 0.0, "Vzz_axis": "along c", "isotope": "201Hg", "quadrupole_coupling_size_MHz": 17.9, "highest_NQR_line_MHz": 8.93}, "Ga": {"Vzz_1e21_V_per_m2": -5.51, "asymmetry": 0.0, "isotope": "69Ga", "quadrupole_coupling_size_MHz": 22.8, "highest_NQR_line_MHz": 11.4}, "Se": {"Vzz_1e21_V_per_m2": -12.3, "asymmetry": 0.0}, "Cl": {"Vzz_1e21_V_per_m2": 20.9, "asymmetry": 0.0, "isotope": "35Cl", "quadrupole_coupling_size_MHz": 41.3, "highest_NQR_line_MHz": 20.7}}}, "structure": {"cell": {"a": 3.746, "c": 9.124}, "sites": [["Hg", "1a", 0, 0, 0], ["Ga", "1b", "1/3", "2/3", 0.4563], ["Se", "1c", "2/3", "1/3", 0.3344], ["Cl", "1b", "1/3", "2/3", 0.6898]], "relaxed_in": "r²SCAN+rVV10", "starting_structure": "a calculated one from the Alexandria database"}, "ground_state": {"method": "r²SCAN+rVV10", "program": "dft", "energy_above_hull_meV_per_atom": 71, "magnetic_order": "none"}, "notes_on_the_results": {"notes": ["The remaining notes are on the crystal's structure and ground state.", "The crystal's relaxation moved far from the starting structure.", "The crystal's relaxation began in space group Cm with 4 atoms in the primitive cell, and ended within 0.03 Å of the higher symmetry of space group P3m1."]}, "run_times": {"this_property": ["r²SCAN+rVV10 single point with electric field gradients (4 atoms, 336 k-points): 26 s on 4 vCPUs (Intel Xeon)."]}}